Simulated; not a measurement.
{"formula": "YAsO4", "space_group": "I4_1/amd", "property": "the gap in a hybrid made for molecules, with unscreened exchange at long range", "method": {"name": "a long-range corrected hybrid, starting from the crystal as relaxed in r²SCAN", "program": "dft", "settings": {"hybrid": "CAM-B3LYP"}, "run_in": "CAM-B3LYP", "as_run": ["The DFT code calculated the crystal as relaxed in r²SCAN, with no atom moved, in CAM-B3LYP, which has 19% exact exchange at short range and 65% at long range, with parameters fitted to molecules."], "in_general": "CAM-B3LYP (Yanai et al., 2004) and LC-ωPBE (Vydrov and Scuseria, 2006) lack a crystal's screening. Spin–orbit coupling and zero-point motion are left out. Allowing for those, in our tests CAM-B3LYP's gaps were 1 to 3 eV too wide in semiconductors and main-group oxides, and LC-ωPBE's 4 to 5, reaching 5 and 7 with partly filled d shells. CAM-B3LYP was within about 1 eV in alkali halides and alkaline-earth fluorides. The DFT code gives the levels and the moments. Our own scripts find the band edges, taking levels between the k-mesh's points from a like hybrid of shorter range."}, "notes": ["The DFT code calculated the crystal as relaxed in r²SCAN, with no atom moved, in CAM-B3LYP, which has 19% exact exchange at short range and 65% at long range, with parameters fitted to molecules."], "structure": {"origin_choice": 2, "cell": {"a": 7.067, "c": 6.297}, "sites": [["Y", "4a", 0, 0.75, 0.125], ["As", "4b", 0, 0.25, 0.375], ["O", "16h", 0, 0.0686, 0.2008]], "relaxed_in": "r²SCAN", "starting_structure": "a calculated one from the Materials Project"}, "values": {"band_gap_by_CAM-B3LYP_in_eV": 9.37}, "notes_on_the_results": {"notes": ["Band gap (CAM-B3LYP): 9.37 eV, direct, at Γ. r²SCAN's own gap is 4.87 eV, and direct."]}, "run_times": {"this_calculation": ["CAM-B3LYP single point (12 atoms, 32 k-points): 17 s on 16 vCPUs (Intel Xeon).", "The DFT code, double-range-separated hybrid single point with band energies (12 atoms, 32 k-points, bands at 2 k-points): 20 s on 16 vCPUs (Intel Xeon).", "Together these used 9.9 vCPU-minutes."]}}